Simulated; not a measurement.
{"formula": "CsSnIBr2", "space_group": "P4/mmm", "property": "Mössbauer parameters", "of": {"nucleus": "119Sn"}, "method": {"name": "r²SCAN+rVV10", "program": "dft", "known_error": "In our tests its isomer shifts missed 27 measured ones by 0.12 mm/s on average, and its splittings were typically a quarter off, and too large for tin(II)."}, "notes": ["The parameters are for atoms at rest. Velocities are for the γ ray of 23.87 keV. The splitting has the sign of eQVzz, for the excited level's tabulated quadrupole moment Q of −132 mb (Stone, IAEA, INDC(NDS)-0833, 2021).", "The isomer shift is against CaSnO₃ or SnO₂, from the density at the nucleus by a straight line that is fitted to the measured shifts of 27 sites. How well it ranks similar crystals hasn't been tested.", "Spin–orbit coupling is left out, which can move the gradients at and beside Sn and I. In our tests it moved some heavy elements' by next to nothing, and Bi's in Bi₂Se₃ by over half.", "The remaining notes are on the crystal's structure and ground state.", "With spin–orbit coupling a gap in r²SCAN+rVV10 is usually too narrow, so it needn't be nearer the real one than the gap without."], "caution": "The crystal's structure or ground state is in some doubt; see the notes after the results.", "structure": {"cell": {"a": 5.778, "c": 6.171}, "sites": [["Cs", "1a", 0, 0, 0], ["Sn", "1d", 0.5, 0.5, 0.5], ["I", "1c", 0.5, 0.5, 0], ["Br", "2e", 0, 0.5, 0.5]], "relaxed_in": "r²SCAN+rVV10", "starting_structure": "a calculated one from the Alexandria database"}, "values": {"sites": {"Sn": {"isomer_shift_mm_per_s": 3.93, "quadrupole_splitting_mm_per_s": 0.15, "Vzz_1e21_V_per_m2": -1.81, "asymmetry": 0, "Vzz_axis": "along c (towards a neighbouring I)"}}}, "ground_state": {"method": "r²SCAN+rVV10", "program": "dft", "energy_above_hull_meV_per_atom": 20, "magnetic_order": "none"}, "notes_on_the_results": {"notes": ["By Löwdin's projections, Sn's valence shell holds 1.89 s and 1.63 p electrons, of which the p orbital along the axis of Vzz holds 0.58 electrons, and the two across it 0.53 each on average. These counts move charge from anions to cations, so they compare only between sites with like neighbours, and to about 0.03 electron. In our tests an imbalance of under 0.2 electron followed the gradient poorly. In a few test crystals an s electron was worth about +3.6 mm/s of shift, and a p electron −0.4.", "The remaining notes are on the crystal's structure and ground state.", "In r²SCAN+rVV10, a gap as narrow as this crystal's is often half the real one, or less."]}, "run_times": {"this_property": ["r²SCAN+rVV10 single point with electric field gradients (5 atoms, 192 k-points): 15 s on 4 vCPUs (Intel Xeon).", "r²SCAN+rVV10 single point (5 atoms, 192 k-points): 17 s on 4 vCPUs (Intel Xeon).", "Together these used 2.1 vCPU-minutes."]}}